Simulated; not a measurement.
{"formula": "Rb2LiNp3S8", "space_group": "P1", "property": "effective masses", "method": {"name": "r²SCAN+rVV10 without spin–orbit coupling or phonons, as the bare bands' conductivity masses, averaged over each edge's carriers at 300 K", "program": "The DFT code and BoltzTraP2 26.3.1"}, "notes": ["A carrier's mass is the harmonic mean over directions.", "The distance to the next band is the least at one k-point, among the states within 0.1 eV of the edge.", "A density-of-states mass is that of one band with both spins which would hold as many carriers.", "The moments are held in their order, which a real crystal may have lost at 300 K. Another order, even of nearly the same energy, can halve or double a heavy mass.", "Values are capped at 50 mₑ. A heavier mass is only rough, and the interpolation's noise can make it far too light.", "In reality an actinide's 5f bands are much changed by spin–orbit coupling and by correlation, which are left out, so the figures for any edge that is made of them are only a rough guide.", "Coordinates of k are in the reciprocal axes of the conventional cell.", "The remaining notes are on the crystal's structure and ground state.", "A partly filled 5f shell has several states in r²SCAN, and a calculation can end in one that is up to 0.1 eV per atom above the lowest, with another gap and another ranking of the magnetic orders. An order of the 5f electrons can distort a crystal far more here than it really does: in our tests it strained a cubic one by 3.5%.", "The ground state's moments on neptunium are the spins alone, without the orbital moments that spin–orbit coupling brings. The real moments on neptunium, and their order, may be quite different, or they may vanish.", "r²SCAN puts the filled 5f levels of neptunium too high and the empty ones too low, so the real gap may be much wider than r²SCAN's.", "r²SCAN+rVV10 can choose the wrong magnetic order, or give one to a crystal that really has none."], "caution": "Some of these results are doubtful; see the notes after them.", "values": {"electron_mass_mₑ": 3.1, "electron_masses_by_direction_mₑ": {"at 9° from a": 1.2, "at 12° from the normal to the ac plane": 7.6, "normal to the ab plane": "over 50"}, "electron_density_of_states_mass_mₑ": 4.9, "effective_density_of_conduction_states_at_300_K_per_cm3": 2.8e+20, "conduction_bottom_at": "near k = (0.58, 0.41, 0.37)", "distance_to_the_next_conduction_band_of_its_spin_eV": 0.16, "distance_to_the_conduction_bottom_of_the_other_spin_eV": 1.08, "hole_mass_mₑ": 4.8, "hole_masses_by_direction_mₑ": {"at 17° from the normal to the bc plane": 2.9, "at 5° from b": 3.8, "normal to the ab plane": "over 50"}, "hole_density_of_states_mass_mₑ": 3.8, "effective_density_of_valence_states_at_300_K_per_cm3": 1.8e+20, "valence_top_at": "zone-boundary point k = (0, 0.5, 0)", "distance_to_the_next_valence_band_of_its_spin_eV": 0.02, "distance_to_the_valence_top_of_the_other_spin_eV": 0.73}, "structure": {"cell": {"a": 7.918, "b": 7.935, "c": 8.073, "alpha": 89.89, "beta": 75.87, "gamma": 60.13}, "sites": [["Rb", "1a", 0, 0, 0], ["Rb", "1a", 0.3159, 0.3434, 0.0037], ["Li", "1a", 0.1501, 0.4237, 0.5115], ["Np", "1a", 0.1657, 0.9172, 0.4884], ["Np", "1a", 0.6608, 0.4213, 0.4959], ["Np", "1a", 0.6608, 0.9169, 0.4963], ["S", "1a", 0.0424, 0.2246, 0.3148], ["S", "1a", 0.05, 0.7282, 0.3159], ["S", "1a", 0.2714, 0.108, 0.6741], ["S", "1a", 0.279, 0.6185, 0.6753], ["S", "1a", 0.5609, 0.7171, 0.3064], ["S", "1a", 0.5692, 0.2226, 0.3166], ["S", "1a", 0.7488, 0.6164, 0.6757], ["S", "1a", 0.7664, 0.1181, 0.6831]], "relaxed_in": "r²SCAN+rVV10", "starting_structure": "a calculated one from the Alexandria database"}, "ground_state": {"method": "r²SCAN+rVV10", "program": "dft", "energy_above_hull_meV_per_atom": 89, "magnetic_order": "ferromagnetic", "kind_of_order_is_decided_in_this_method": false}, "notes_on_the_results": {"notes": ["Electrons, whose edge lies at a point near k = (0.58, 0.41, 0.37): 1.20 mₑ at 9° from a, 7.57 at 12° from the normal to the ac plane and 400 normal to the ab plane, with a harmonic mean of 3.10. Their density-of-states mass, that of one band with both spins which would hold as many carriers as all their valleys do, is 4.94 mₑ. At the edge's own wavevector, the next band of its spin lies 0.36 eV higher. Among the states within 0.1 eV of the edge, that vertical distance falls to about 0.16 eV. The other spin's edge lies about 1.08 eV higher.", "Holes, whose edge lies at the zone-boundary point k = (0, 0.5, 0): 2.86 mₑ at 17° from the normal to the bc plane, 3.81 at 5° from b and 120 normal to the ab plane, with a harmonic mean of 4.83. Their density-of-states mass, that of one band with both spins which would hold as many carriers as all their valleys do, is 3.78 mₑ. At the edge's own wavevector, the next band of its spin lies 0.05 eV lower. Among the states within 0.1 eV of the edge, that vertical distance falls to about 0.02 eV. The other spin's edge lies about 0.73 eV lower.", "HSE06 puts the conduction bottom at zone-boundary point k = (0.5, 0.5, 0.5), so the electrons' masses may differ from these.", "HSE06 puts the valence top at zone-boundary point k = (0, 0.5, −0.5), so the holes' masses may differ from these.", "The gap of these bands, 0.57 eV, is well under HSE06's, 1.38, so their edges may be other states than the real ones, or have other shapes.", "The remaining notes are on the crystal's structure and ground state.", "The crystal's relaxation began in space group R3m with 14 atoms in the primitive cell, and didn't keep that symmetry.", "The magnetic order is undecided, since an order that lay near or below parallel spins in rougher runs has no final run on this structure."], "on_the_method": {"known_error": "We have no test on magnets or on bands as narrow as its electrons' and holes', whose masses depend strongly on the functional, and whose real carriers often hop as small polarons."}}, "run_times": {"this_property": ["r²SCAN+rVV10 single point with band energies, 6 runs (14 atoms, 120 k-points, spin-polarised): from 8.2 min (bands at 1 k-point) to 25 min (bands at 320 k-points) on 16 vCPUs, summing to 1.7 h.", "BoltzTraP2, band interpolation and Boltzmann transport (14 atoms, 9 bands, 584 irreducible k-points): 8 s on 4 vCPUs (AMD EPYC).", "Together these used 27 vCPU-hours."]}}